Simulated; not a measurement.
{"formula": "LiCu2Sn", "space_group": "P6_3/mmc", "property": "Mössbauer parameters", "of": {"nucleus": "119Sn"}, "method": {"name": "r²SCAN", "program": "dft", "known_error": "In our tests its isomer shifts missed 27 measured ones by 0.12 mm/s on average, and its splittings were typically a quarter off, and too large for tin(II)."}, "notes": ["The parameters are for atoms at rest. Velocities are for the γ ray of 23.87 keV. The splitting has the sign of eQVzz, for the excited level's tabulated quadrupole moment Q of −132 mb (Stone, IAEA, INDC(NDS)-0833, 2021).", "The isomer shift is against CaSnO₃ or SnO₂, from the density at the nucleus by a straight line that is fitted to the measured shifts of 27 sites. How well it ranks similar crystals hasn't been tested.", "Spin–orbit coupling is left out, which can move the gradients at and beside Sn. In our tests it moved some heavy elements' by next to nothing, and Bi's in Bi₂Se₃ by over half."], "caution": "The crystal's structure or ground state is in some doubt; see the notes after the results.", "values": {"sites": {"Sn": {"isomer_shift_mm_per_s": 1.55, "quadrupole_splitting_mm_per_s": 1.03, "Vzz_1e21_V_per_m2": -12.4, "asymmetry": 0, "Vzz_axis": "along c (towards a neighbouring Cu)"}}}, "structure": {"cell": {"a": 4.277, "c": 7.567}, "sites": [["Li", "2a", 0, 0, 0], ["Cu", "4f", "1/3", "2/3", 0.5896], ["Sn", "2c", "1/3", "2/3", 0.25]], "relaxed_in": "r²SCAN", "starting_structure": "a calculated one from the Materials Project"}, "ground_state": {"method": "r²SCAN", "program": "dft", "energy_above_hull_meV_per_atom": 15, "magnetic_order": "none"}, "notes_on_the_results": {"notes": ["By Löwdin's projections, Sn's valence shell holds 1.51 s and 3.61 p electrons, of which the p orbital along the axis of Vzz holds 1.30 electrons, and the two across it 1.16 each on average. These counts move charge from anions to cations, so they compare only between sites with like neighbours, and to about 0.03 electron. In our tests an imbalance of under 0.2 electron followed the gradient poorly. In a few test crystals an s electron was worth about +3.6 mm/s of shift, and a p electron −0.4.", "The remaining notes are on the crystal's structure and ground state.", "Learned potentials relaxed some other structures of this formula and put them higher, and DFT didn't calculate them, so one may still be lower."]}, "run_times": {"this_property": ["r²SCAN single point with electric field gradients (8 atoms, 3,971 k-points): 10 s on 16 vCPUs (AMD EPYC).", "r²SCAN single point with electric field gradients (8 atoms, 2,025 k-points): 19 s on 4 vCPUs (AMD EPYC).", "r²SCAN single point (8 atoms, 1,008 k-points): 18 s on 4 vCPUs (AMD EPYC).", "Together these used 5.1 vCPU-minutes."]}}